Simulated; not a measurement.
{"film": "amorphous In–Ga–Zn oxide (In:Ga:Zn = 10:1:1)", "defect": "an oxygen vacancy", "method": "Plane-wave PAW DFT in VASP 6.6.1, with the potentials In_d, Ga_d_GW, Zn, O and H, at 450 eV, in a periodic amorphous cell of about 72 metal atoms, made self-consistent at the one k-point (¼, ¼, ¼). Each run begins with a rough one in PBEsol, which in a charged cell gives a BRMIX warning, as it starts from neutral atoms. Every run is a single point at a structure that r²SCAN relaxed in our DFT code, in a cell that a learned potential had quenched. A defect's structure is a minimum from a search about one site. It needn't be the lowest there, nor its charge the stable one. The cell has one defect for about 100 O, and a uniform background cancels any charge. Its O are matched to the perfect film's by the least movement, which also names any vacant site, and a distance from the defect is from the nearest of that site and its H. r²SCAN and LAK are meta-GGAs, and HSE06 is a screened hybrid. A shift is a core electron's binding energy, as XPS sees it, less its element's mean in the perfect cell. An initial-state shift has no hole, and is that of the depth of r²SCAN's 1s level, for the metals too. A shift with the hole comes from the cost in total energy of taking an electron from one atom's O 1s, In 3d, Ga 2p or Zn 2p shell and out of the cell, while the valence electrons relax, without spin, and the atoms and the other core electrons are held. That cost less the 1s level's depth is set against its mean over eight O, or two atoms of that metal, drawn at random from the perfect cell, and the difference is added to the initial-state shift. A defect's cell is aligned with the perfect one on the levels of the half of the atoms that lie furthest from the defect. The atoms described are any hydroxyl's O, the nearest metal to any H on metal and, where electrons are trapped, the nearby metal or pair of metals whose spheres gain most s electrons in r²SCAN. Beside an H, those must also match the metals that hold the electrons in our DFT code. If that leaves no O or no metal, the most changed one is added, which is that within 4 Å whose 1s level the defect moves most, up or down. In, Ga and Zn count as bonded to O within 2.65, 2.35 and 2.5 Å, and to H within 2.45, 2.2 and 2.25, and H to O within 1.3.", "film's_making": "The film is modelled by 7 cubic, periodic and stoichiometric cells of 177 atoms, with no surface and no hydrogen of their own. A learned potential cooled each from a melt, at 30 K/ps from 1,900 to 700 K, at no pressure. Most compositions were cooled more slowly, but those like this one then tend to crystallise. 1 more of this film's cells was dropped for beginning to crystallise. r²SCAN relaxed the cells to zero pressure, though a cube keeps a shear stress of about 1 GPa, and aged them: it put a vacancy (neutral, and +2) or a proton at each O, or a hydride beside each metal atom, relaxed, undid that and relaxed again, and kept any form that was over 0.04 eV lower with no O–O or metal–metal bond. A wider search can still find lower ones. A sputtered or ALD film isn't made so, and its structure may differ.", "known_errors": "An initial-state shift can have the wrong sign beside a defect: in our first 450 or so defects, r²SCAN's hole added 0.4 to 1.0 eV at a hydroxyl, and took 0.3 to 1.0 eV from a metal with trapped electrons, 0.2 ± 0.1 from a hydride's metal and 0.1 ± 0.2 from an O beside a vacancy. Beside a charged defect that was alone, with no free carriers, the shifts would be roughly 0.2 eV higher for each positive charge and lower for each negative one, which can be 100% of them, and that isn't added. The few drawn atoms leave the zero of the shifts with a hole unsure by about 0.04 eV, or 8% of a shift of 0.5 eV. In five defects' cells, a cutoff of 600 eV or four k-points moved r²SCAN's shifts by at most 0.01 eV, or 2% of their mean size. Between gases, such shifts were within about 5% of those of PySCF with all electrons, though each metal had only two or three gases. No larger cell was tried, and no second code has repeated a film.", "lab_check": "Against hydroxyls' measured O 1s shifts in eight crystalline hydroxides and oxyhydroxides, r²SCAN's were 14% (0.16 eV) off on average, mostly too small, which passes our bar of 25%. LAK's and HSE06's were 12% off. In amorphous InGaZnO₄, ZnGa₂O₄ and ZnAl₂O₄, seven separations of O 1s from a metal's line, less the same in that metal's own oxide, were 92% (0.23 eV) off in r²SCAN, which misses that bar, though the sources themselves scatter by 0.1 to 0.3 eV. The shifts of metal–metal bonds in GaSe and InSe had the right sign and were 33% too small, but are too few for a test. No shift at a vacancy or a hydride was checked.", "series": "XPS shifts: oxygen vacancies in amorphous In–Ga–Zn oxide (In:Ga:Zn = 10:1:1)", "cell": {"name": "cell 6, site 122", "atoms_with_no_defect": "In60 Ga6 Zn6 O105", "side_Å": 13.31, "film's_density_g/cm³": 6.57}, "charge": "0", "metals_about_the_vacant_site_in_the_perfect_film": "Ga2Zn", "atoms_within_4_Å_of_the_defect_or_described_below,_by_their_numbers_in_this_cell,_xyz_in_Å": "the vacant site: 0.00 0.00 0.00; Ga 61: 0.89 0.49 1.10; Ga 62: 0.79 -0.89 -1.19; Zn 69: -1.78 -0.60 0.90; O 78: -0.07 -1.12 1.87; O 121: 0.86 2.21 -0.08; O 106: -2.50 1.11 0.51; O 128: 0.44 -2.68 -0.64; O 92: 0.46 1.69 2.41; O 137: 0.12 -0.77 -2.91; O 147: 2.60 -0.31 -1.56; O 151: 2.71 0.12 1.49; Ga 65: -1.03 0.73 -2.94; O 83: 0.47 1.90 -2.70; O 156: -2.53 -0.40 -2.33; In 3: -0.72 3.20 -1.11; In 31: 2.39 1.91 -1.70; In 57: 0.99 -3.17 1.40; O 73: -2.88 -2.15 0.28; O 122: -2.10 2.26 -2.29", "about_this_form": ["In r²SCAN this form's highest filled level lies over the conduction edge or within 0.3 eV of it, so in a larger cell the band may take its electrons."], "atoms": [{"line": "O 1s of atom 92", "is": "the most changed O within 4 Å", "neighbours_(and_how_many_O_each_metal_has)": "Ga at 1.84 Å (4 O), In at 2.02 Å (6 O), In at 2.10 Å (6 O)", "from_the_defect_Å": 2.98, "in_the_perfect_film": "Ga at 1.80 Å (4 O), In at 2.07 Å (6 O), In at 2.10 Å (6 O)", "moved_from_there_Å": 0.13, "initial-state_shift_in_r²SCAN_eV": -0.58, "of_which_the_change_from_the_perfect_film_eV": -0.55, "shift_with_the_hole_eV": {"r²SCAN": -0.33, "LAK": -0.37, "HSE06": -0.4}}, {"line": "Ga 2p of atom 62", "is": "a metal with a share of the trapped electrons", "neighbours": "O at 1.85, 1.90 and 1.94 Å; nearest metal Ga at 2.67 Å", "from_the_defect_Å": 1.68, "in_the_perfect_film": "O at 1.82, 1.85, 1.86 and 1.88 Å; nearest metal Ga at 3.06 Å", "moved_from_there_Å": 0.2, "s_electrons_gained_in_r²SCAN": 0.1, "initial-state_shift_in_r²SCAN_eV": 0.11, "of_which_the_change_from_the_perfect_film_eV": 0.18, "shift_with_the_hole_eV": {"r²SCAN": -0.7, "LAK": -0.79, "HSE06": -0.81}}], "other_atoms_within_4_Å": {"columns": "the atom (and its neighbours), its distance from the defect in Å, its initial-state shift in r²SCAN, and the change in that from the perfect film, in eV", "rows": ["Ga 61 (4 O) 1.50 -0.05 0.23", "Zn 69 (4 O) 2.08 0.27 0.21", "O 78 (In2GaZn, was In3Ga) 2.18 0.40 0.18", "O 121 (In3Ga, was In4) 2.38 -0.09 0.15", "O 106 (In2Zn) 2.78 -0.58 0.19", "O 128 (In3Ga) 2.79 0.33 -0.04", "O 137 (InGa2) 3.01 -0.15 -0.11", "O 147 (In2Ga) 3.05 0.30 -0.07", "O 151 (In3Ga) 3.10 -0.13 0.06", "Ga 65 (5 O) 3.20 0.11 -0.04", "O 83 (In2GaZn) 3.33 -0.15 -0.09", "O 156 (In3Ga) 3.46 -0.05 -0.10", "In 3 (5 O) 3.47 0.06 0.01", "In 31 (6 O) 3.50 0.20 0.08", "In 57 (6 O) 3.60 -0.03 0.21", "O 73 (In3Zn) 3.60 0.40 0.00", "O 122 (In3Ga) 3.84 0.09 -0.04"]}, "initial-state_shifts_in_r²SCAN_of_the_cell's_104_O": {"mean_change_from_the_perfect_film_of_the_12_within_4_Å_eV": -0.04, "greatest_eV": {"here": 1.03, "at_the_same_sites_in_the_perfect_film": 0.9}, "number_over_+0.8_eV": {"here": 1, "at_the_same_sites_in_the_perfect_film": 1}}, "mean_seconds_for_one_hole_on_16_vCPUs,_with_the_last_two_starting_from_r²SCAN's_orbitals": {"the start in PBEsol": 266, "r²SCAN": 370, "LAK": 498, "HSE06": 2546}, "run_times": ["r²SCAN ground state, with core levels and field gradients, in VASP, 2 runs (176 to 177 atoms): 788 to 793 s each on 16 vCPUs (AMD EPYC).", "single points with a core hole in r²SCAN, then LAK, then HSE06, in VASP, 2 runs (176 atoms): 3,407 to 3,955 s each on 16 vCPUs (AMD EPYC, Intel Xeon).", "LAK ground state, with core levels and field gradients, in VASP (176 atoms): 758 s on 16 vCPUs (AMD EPYC).", "HSE06 ground state, with core levels and field gradients, in VASP (176 atoms): 2,588 s on 16 vCPUs (Intel Xeon)."]}